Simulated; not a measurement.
{"formula": "IrPS", "space_group": "Pca2_1", "property": "spontaneous polarisation and its reversal", "method": {"name": "r²SCAN, with a search for a non-polar structure from which the Berry phase could be followed, at 0 K", "program": "The DFT code, with our own scripts for that search", "known_error": "In our tests on eight crystals a second program repeated the reference's energy within about 4 meV per atom, but those references all had sound paths to their crystals, and lay less than 200 meV per atom above them."}, "notes": ["The reference was relaxed with its symmetry held, and is given with its own axes, origin and order of sites.", "The search went on to far references, which take a large shear, or a shift of over 1.2 Å for some atom or 0.56 Å as a root mean square.", "Of five far references that were found, DFT was given only the two that a learned potential, PET-OMat, chose after relaxing each itself. No value here is the potential's.", "References were sought only in the crystal's primitive cell. An antipolar order that needs a larger cell wasn't tried, and could lie far lower, even below the crystal.", "The values leave out spin–orbit coupling.", "The remaining notes are on the crystal's structure and ground state.", "The gap in r²SCAN is typically 20 to 30% too narrow, by our tests.", "With spin–orbit coupling a gap in r²SCAN is usually too narrow, so it needn't be nearer the real one than the gap without."], "caution": "Some of these results are doubtful; see the notes after them.", "values": {"spontaneous_polarisation_μC_per_cm2": null, "switching_barrier_upper_bound_meV_per_atom": null, "polar_well_depth_upper_bound_meV_per_atom": null, "ideal_switching_field_upper_bound_MV_per_cm": null, "reference_energy_above_the_crystal_meV_per_atom": 571, "reference_structure": {"space_group": "Pbcm", "cell": {"a": 5.753, "b": 5.733, "c": 7.159}, "sites": [["Ir", "4d", 0.2405, 0.0998, 0.25], ["P", "4d", 0.1154, 0.4615, 0.25], ["S", "4d", 0.3743, 0.7185, 0.25]]}}, "structure": {"cell": {"a": 5.666, "b": 5.691, "c": 5.652}, "sites": [["Ir", "4a", 0.008, 0.2417, 0], ["P", "4a", 0.112, 0.1337, 0.3848], ["S", "4a", 0.1095, 0.642, 0.105]], "relaxed_in": "r²SCAN", "starting_structure": "a calculated one from the Open Quantum Materials Database"}, "ground_state": {"method": "r²SCAN", "program": "dft", "energy_above_hull_meV_per_atom": 0, "magnetic_order": "none"}, "notes_on_the_results": {"notes": ["No polarisation or barrier is given. The reference is a non-polar structure halfway to the reversed crystal, but on the way to it the gap closes, or falls under 0.15 eV, in r²SCAN (whose gaps are usually too narrow). Each atom is taken straight to a nearby place of its kind in the reversed copy, so routes on which a group turns far, and most on which layers slide, aren't tried.", "Another reference, in space group Pbcm, lies 788 meV per atom above the crystal. It gives no polarisation, since it has no gap, or one under 0.15 eV, in r²SCAN (whose gaps are usually too narrow).", "The reference lies so high that it says little of how firmly the crystal is polar, and no depth is given for the polar well.", "A far one, in space group Pbcm, lies 862 meV per atom above the crystal. It gives no polarisation, since it has no gap, or one under 0.15 eV, in r²SCAN (whose gaps are usually too narrow).", "A far one, in space group Cmcm, lies 1282 meV per atom above the crystal. It gives no polarisation, since it has no gap, or one under 0.15 eV, in r²SCAN (whose gaps are usually too narrow)."]}, "run_times": {"this_property": ["r²SCAN relaxation, 5 runs (12 atoms): from 22 s (54 k-points, 12 steps) to 34 s (72 k-points, 8 steps) on 4 vCPUs (AMD EPYC), summing to 2.4 min.", "r²SCAN relaxation, 6 runs (12 atoms): from 10 s (200 k-points, 6 steps) to 18 s (420 k-points, 6 steps) on 16 vCPUs (AMD EPYC), summing to 83 s.", "r²SCAN single point (12 atoms, 490 k-points): 8 s on 16 vCPUs (AMD EPYC).", "r²SCAN single point (12 atoms, 420 k-points): 21 s on 4 vCPUs (AMD EPYC).", "r²SCAN single point with band energies (12 atoms, 96 k-points, bands at 127 k-points): 11 s on 16 vCPUs (Intel Xeon).", "r²SCAN single point with band energies, 5 runs (12 atoms, 96 k-points): from 11 s (bands at 10 k-points) to 14 s (bands at 20 k-points) on 4 vCPUs (AMD EPYC), summing to 62 s.", "r²SCAN single point with Berry-phase polarisation, 12 runs (12 atoms, 7×7×7 k-mesh): 22 to 29 s each on 4 vCPUs (AMD EPYC), summing to 5.1 min.", "The learned potential PET-OMat, screening of polarisation-switching paths (12 atoms, 5 paths): 32 s on 4 vCPUs (AMD EPYC).", "Together these used 65 vCPU-minutes."]}}